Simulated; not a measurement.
{"formula": "RbK2PaS4", "space_group": "P2/m", "property": "orbital make-up of the electronic states", "method": {"name": "r²SCAN+rVV10, with Löwdin's projections of the states", "program": "our DFT code", "known_error": "In our tests on 61 crystals, our DFT code and VASP agreed within 0.05 eV on a centre and 1 point on a share nine times in ten, but another choice of orbitals often changes a share by 10 to 60% of itself, and typically moves a centre by 0.1 eV, or by 0.3 for an early metal's d and 0.7 for a metal's p."}, "notes": ["Our DFT code projects the states on free atoms' orbitals, made orthogonal by Löwdin's method, and our own script averages over energy, so counts and shares are approximate.", "A shell's centre is the mean energy of the middle 80% of its filled states, over all its element's atoms, and its marks are the means around their 10% and 90% points. Its count includes its share of the bonds, so a formally empty shell has one too.", "Energies are from the valence-band top, and states are counted down to −12 eV, or −17 for Rb 4p, K 3p, Pa 6d and S 3p. A shell may have gaps between its marks, so its centre is a mean and needn't be a level. Weight in a distant band can pull a mark far out, and the centre too.", "In reality the 5f states of Pa are much changed by spin–orbit coupling and by correlation, which are left out, so their figures are only a rough guide.", "The shares of the highest filled and the lowest empty state are means over any states that are degenerate with them. Those within 0.3 eV can differ, since a flatter band nearby can outweigh that state.", "The rest of the states lies in shells that aren't named, such as most elements' outer s, or in no orbital, as between the atoms. Most metals' empty p shells aren't projected on, so their neighbours' counts and shares take in part of that weight.", "The d shell of Pa is wide enough to take in part of the neighbours' states, so its weight in the filled states can be too high.", "These states are calculated without spin–orbit coupling, which would split Rb 4p.", "The remaining notes are on the crystal's structure and ground state.", "Few compounds of Pa have been made, so a missing competing phase is likelier than usual.", "The gap in r²SCAN+rVV10 is typically 20 to 30% too narrow, by our tests.", "With spin–orbit coupling a gap in r²SCAN+rVV10 is usually too narrow, so it needn't be nearer the real one than the gap without."], "structure": {"cell": {"a": 7.571, "b": 4.209, "c": 7.849, "beta": 109.72}, "sites": [["Rb", "1a", 0, 0, 0], ["K", "1e", 0.5, 0.5, 0], ["K", "1g", 0.5, 0, 0.5], ["Pa", "1f", 0, 0.5, 0.5], ["S", "2m", 0.2063, 0, 0.7003], ["S", "2n", 0.2079, 0.5, 0.305]], "relaxed_in": "r²SCAN+rVV10", "starting_structure": "a calculated one from the Alexandria database"}, "values": {"filled_shells": {"Rb 4p": {"electrons_per_atom": 6.0, "centre_eV": -9.64, "lower_mark_eV": -10.4, "upper_mark_eV": -9.3}, "K 3p": {"electrons_per_atom": 6.0, "centre_eV": -13.18, "lower_mark_eV": -14.0, "upper_mark_eV": -12.0}, "Pa 6d": {"electrons_per_atom": 2.7, "centre_eV": null, "lower_mark_eV": null, "upper_mark_eV": -1.4}, "Pa 5f": {"electrons_per_atom": 1.7, "centre_eV": -1.01, "lower_mark_eV": -2.7, "upper_mark_eV": -0.6}, "S 3p": {"electrons_per_atom": 4.8, "centre_eV": -1.42, "lower_mark_eV": -2.6, "upper_mark_eV": -0.5}}, "shares_within_0.3_eV_of_the_valence_band_top_percent": {"S 3p": 95, "Pa 5f": 1, "the rest": 3}, "shares_within_0.3_eV_of_the_conduction_band_bottom_percent": {"Pa 5f": 95, "S 3p": 2, "Pa 6d": 2, "the rest": 2}, "shares_of_the_highest_filled_state_percent": {"S 3p": 97, "the rest": 2}, "shares_of_the_lowest_empty_state_percent": {"Pa 5f": 96, "S 3p": 2, "the rest": 3}}, "ground_state": {"method": "r²SCAN+rVV10", "program": "our DFT code", "energy_above_hull_meV_per_atom": 54, "magnetic_order": "none"}, "notes_on_the_results": {"notes": ["Part of Pa 6d lies far down, among the s bands, which pull its lower mark down to −11.4 eV, and can pull its centre too, which comes out at −3.75 eV, so neither is given as a value.", "The highest energy at which Rb 4p holds most of the states is −9.10 eV, and the next band begins 5.90 eV above that. The highest energy at which K 3p holds most of the states is −12.20 eV, and the next band begins 0.20 eV above that."]}, "run_times": {"this_property": ["Our DFT code, r²SCAN+rVV10 single point with density of states (8 atoms, 96 k-points, 832-point k-mesh for the density of states): 28 s on 16 vCPUs (Intel Xeon)."]}}